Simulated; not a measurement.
{"fragment": "CH3CHC", "formula": "C3H4", "face": "θ-CuAl₂(101)", "about": "Part of a network of reactions for the thermal atomic layer deposition of CuAl2 on itself. The slab was cut from the crystal at rev-vdW-DF2's lattice (a = 6.044, c = 4.870 Å), and is 6.3 Å thick, with its lowest 42% of atoms held and Al and Cu outermost. In rev-vdW-DF2 its surface energy is 20% above that of the lowest face that was tried, (001), at chemical potentials midway between those of the film's equilibria with its two neighbouring solids. In rev-vdW-DF2's tests of this slab with Cl, CO and an adatom, a finer k-mesh than the energies' moved an energy of adsorption by up to 0.03 eV (2.5%), a wider cell (where the site was the same) by 0.01 eV (1.1%), and more held layers by 0.11 eV (10.4%), where the percentages are of those energies' mean size. By rev-vdW-DF2's static energies this ending would take up more Al even at the film's Al-poor limit, so a lone fragment here binds to a face that would probably be partly covered. The film is taken to be this form of the crystal, though it may grow in another, or be amorphous.", "method": "Plane-wave PAW DFT. rev-vdW-DF2 made the structures and vibrations, from starts that learned potentials proposed, and r²SCAN+rVV10, optB88-vdW and RPBE are single points on those structures. optB88-vdW is close kin to rev-vdW-DF2, so their agreement shows little, and RPBE has no dispersion, so it binds large fragments too weakly. A star marks what is adsorbed. Each fragment is alone in its cell on a clean face, where a film that grows is crowded and rough. Energies are electronic, with no zero-point energy unless they say so. The slab is Al48Cu24, with its lowest 30 atoms held, in a cell of 1.41 nm² by 22.5 Å, with a dipole correction. Its k-mesh is 2×2 shifted for structures and 3×3 shifted for energies, which are extrapolated from a Gaussian smearing of 0.2 eV. Each energy had a search for lower electronic states. rev-vdW-DF2's also tested for a magnet, and the other methods have spin only where it found one. Free molecules and solids were relaxed in rev-vdW-DF2 too, in cells and meshes of their own, and each method has one cutoff for them and the slab. Atoms count as bonded within 1.22 times the sum of their covalent radii plus 0.1 Å, and hollows of different stacking aren't told apart. Wavenumbers are with the slab held still, so by the reduced mass the stretch of a bond to one of its atoms is too low, by up to about half where that atom is much the lighter.", "search": "The learned potential PET-MAD relaxed 112 starts, which were made by docking it at random sites. It then tried 64 changes to the lowest. Another learned potential relaxed 144 more starts. DFT relaxed 5 of the proposed structures.", "known_errors": ["Against 9 binding energies of H, O and small molecules on Ru, Rh and Ir, derived from measurements, the mean absolute error was 0.33 eV (29% of the mean size) in rev-vdW-DF2, 0.49 (43%) in r²SCAN+rVV10, 0.33 (29%) in optB88-vdW and 0.29 (25%) in RPBE. In rev-vdW-DF2, all of them were too strong. RPBE's error is mostly that of NH₃ and two alkanes, which it binds too weakly or not at all. In rev-vdW-DF2, 7 differences between them of over 0.2 eV (0.61 on average) were 25% off, and 100% had the right sign. So rev-vdW-DF2 missed our pass mark (0.2 eV and 25%, with differences under 50% off and 85% right in sign). Trends between faces are barely tested. No measured case had a halogen, a precursor or a large ligand, or was on Mo or a compound.", "A random 75 early fragments were searched again, about three times as hard and from another seed. In rev-vdW-DF2 that found a state over 0.1 eV lower (3% of a mean formation energy) in 6 of them, by at most 0.8 eV. The larger ones among them had had about 50 to 65 starts on PET-MAD, where later ones have 112."], "formation_energy_eV": {"reaction": "3 CH4(g) → CH3CHC* + 4 H2(g)", "rev-vdW-DF2": 3.21, "r²SCAN+rVV10": 3.57, "optB88-vdW": 3.11, "RPBE": 4.03, "range": "0.92 eV, 26% of their mean size (0.46 eV without RPBE)", "signs": "agree"}, "in_rev-vdW-DF2": {"bonded": "C to 2 Al and 1 Cu; C to 1 Cu", "bonds_to_the_slab_Å": {"C1–Al(s)": [1.99, 2.02], "C1–Cu(s)": [2.1], "C2–Cu(s)": [2.31]}, "own_bonds_Å": {"C1–C2": 1.38, "C2–H3": 1.1, "C2–C4": 1.5, "C4–H5": 1.1, "C4–H6": 1.1, "C4–H7": 1.1}, "bader_charge_e": -1.39, "bader_charges_e": {"C1": -1.38, "C2": -0.08, "H3": 0.01, "C4": 0.02, "H5": -0.0, "H6": 0.01, "H7": 0.02}, "work_function_eV": {"clean": 4.6, "with_it": 4.35}, "d_band_centre_of_the_bonded_atoms_when_clean_eV": -3.3, "largest_move_of_a_slab_atom_Å": 0.72, "wavenumbers_cm-1": "80 86 163 236 261 393 424 598 794 902 1002 1068 1265 1347 1405 1416 1471 2919 2937 2973 3002", "poses_and_their_eV_above_it_on_the_structures_mesh": [["C to 2 Al and 1 Cu; C to 1 Cu", 0.0], ["C to 2 Al and 1 Cu; C to 1 Cu", 0.05], ["C to 2 Al and 1 Cu", 0.08], ["C to 2 Al and 1 Cu; C to 1 Cu", 0.09]], "structure_Å": "C1 0.00 0.00 0.96; C2 -0.27 -0.93 1.94; H3 0.55 -1.54 2.33; C4 -1.55 -1.07 2.71; H5 -2.37 -0.49 2.26; H6 -1.86 -2.12 2.80; H7 -1.40 -0.70 3.74; Al(s) 1.57 0.16 -0.31; Cu(s) -0.37 -1.68 -0.25; Al(s) -1.31 1.12 -0.03"}, "run_times": ["a search for a fragment's poses with the learned potential PET-MAD (79 atoms): 422 s on 16 vCPUs (Intel Xeon).", "relaxations with a learned potential, and not DFT (79 atoms): 17 s on one shared H100.", "rev-vdW-DF2 relaxation of a slab, 6 runs (72 to 79 atoms): 53 to 641 s each on 16 vCPUs (AMD EPYC, Intel Xeon).", "rev-vdW-DF2 single point on a slab, with a search for lower electronic states, 4 runs (72 to 79 atoms): 18 to 521 s each on 16 vCPUs (AMD EPYC, Intel Xeon).", "r²SCAN+rVV10 single point on a slab, with a search for lower electronic states, 2 runs (72 to 79 atoms): 103 to 152 s each on 16 vCPUs (AMD EPYC, Intel Xeon).", "optB88-vdW single point on a slab, with a search for lower electronic states, 2 runs (72 to 79 atoms): 28 to 39 s each on 16 vCPUs (AMD EPYC).", "RPBE single point on a slab, with a search for lower electronic states, 2 runs (72 to 79 atoms): 21 to 46 s each on 16 vCPUs (AMD EPYC).", "rev-vdW-DF2 force constants of an adsorbate by finite differences in the DFT code, 2 runs (79 atoms): 253 to 323 s each on 16 vCPUs (AMD EPYC)."]}